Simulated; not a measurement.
{"formula": "Ba5Co5O14", "space_group": "C2", "property": "vacancy", "of": {"defect": "Ba vacancy", "site": ["Ba", "4c", 0.1678, 0.4814, 0.4195], "charge": 0}, "method": {"name": "r²SCAN+U (U = 2.3 eV on Co) supercell, relaxed in a fixed cell", "program": "dft", "known_error": ""}, "notes": ["It is in a ferrimagnetic supercell of 96 atoms that repeats every 11.3 Å.", "In the compound the chemical potential of Ba is at most its element's, and wherever it is lower, the vacancy costs less by as much.", "Only the neutral defect was calculated, though in a crystal with a gap a charged one may cost less.", "An element's sites are numbered in the order in which the structure lists them.", "The remaining notes are on the crystal's structure and ground state.", "In our tests on oxides, the gap in r²SCAN with a U missed measured ones by 0.5 eV on average, and was about as often too wide as too narrow.", "r²SCAN+U can choose the wrong magnetic order, or give one to a crystal that really has none.", "With a U, an order of the d orbitals can distort a crystal far more than it really does."], "caution": "Some of these results are doubtful; see the notes after them.", "values": {"formation_energy_with_its_atom_put_in_its_element_eV": 8.5, "element_as": "bcc Ba (space group Im-3m)", "change_of_net_moment_muB": 2.0}, "structure": {"cell": {"a": 9.828, "b": 5.663, "c": 11.868, "beta": 90.02}, "sites": [["Ba", "2a", 0, 0, 0], ["Ba", "4c", 0.1661, 0.4843, 0.7713], ["Ba", "4c", 0.1678, 0.4814, 0.4195], ["Co", "2b", 0, 0.9814, 0.5], ["Co", "4c", 0.0025, 0.9827, 0.2916], ["Co", "4c", 0.1672, 0.4839, 0.1388], ["O", "4c", 0.0712, 0.2004, 0.6009], ["O", "4c", 0.0707, 0.763, 0.6019], ["O", "4c", 0.0798, 0.2315, 0.1981], ["O", "4c", 0.08, 0.7446, 0.191], ["O", "4c", 0.1485, 0.981, 0.3967], ["O", "4c", 0.1643, 0.9862, 0.8011], ["O", "4c", 0.168, 0.4636, 0.9928]], "relaxed_in": "r²SCAN+U (U = 2.3 eV on Co)", "starting_structure": "a calculated one from the Materials Project"}, "ground_state": {"method": "r²SCAN+U", "program": "dft", "energy_above_hull_meV_per_atom": 2, "magnetic_order": "ferrimagnetic", "kind_of_order_is_decided_in_this_method": false}, "notes_on_the_results": {"notes": ["Those differ slightly, which adds to the error of any difference between the runs, and can by itself fail a check.", "Of the sites that DFT relaxed, the cheapest is Ba3.", "Relaxing moves the nearest atoms: 12 O by between 0.01 Å inwards and 0.11 Å outwards; 1 Co by 0.09 Å inwards.", "The crystal's gap in r²SCAN+U is 1.23 eV, and the vacancy leaves no level deep in it, and no free electrons or holes. Its empty levels lie down to about 0.3 eV under the conduction band.", "If Ba's charge in the crystal is +2, as was assumed, its vacancy leaves two holes. A U can hold them on single atoms, so relaxations were started with them on chosen atoms, and with none chosen. In the lowest, they go mainly to 1 Co at 3.6 Å and 1 Co at 4.8 Å from the empty site. The moment within those atoms' spheres is 1.2 μB, against 0.2 in the crystal. Of the four starts, one ended in that state. The start on 2 Co at 3.6 Å ended with them on 2 Co at 3.6 Å, 0.02 eV higher. The start on 2 Co at 4.7 Å ended with them on 2 Co at 4.7 Å, 0.08 eV higher. The start with none chosen ended with them on 1 Co at 3.6 Å and 1 Co at 4.7 Å, at about the same energy. No start put a lone hole on a single anion. Other placements may be lower.", "One Ba lies 8.1 Å away, about as far as the supercell reaches, yet its bond to one O, which is 5.9 Å from the defect, goes from 3.10 to 3.21 Å. So the distortion may be that of the defect and its copies together, and a lone one's may differ. A learned potential (PET-OMat) gave DFT its first guesses, and found no other low minimum by pushing the atoms around this vacancy. Two further starting structures for DFT, on one of the sites, had a new bond between two of the vacancy's anions. Those gave no clearly lower form. Also relaxed: Ba2, 0.20 eV higher (its largest move is O's 0.30 Å and its shortest new contact is Ba–O at 3.05 Å); Ba1, 0.66 eV higher (its largest move is O's 0.37 Å and its shortest new contact is Ba–O at 3.04 Å); Ba3 from a starting structure with bonded anions, 1.27 eV higher (its largest move is O's 0.77 Å and its shortest new contact is O–O at 1.44 Å).", "The remaining notes are on the crystal's structure and ground state.", "The crystal's relaxation began in space group P-3m1 with 24 atoms in the primitive cell, and didn't keep that symmetry.", "The magnetic order is undecided, since the lowest states are too close to rank with confidence."]}, "run_times": {"this_property": ["The learned potential PET-OMat, relaxations of a supercell with a vacancy (95 atoms, 3 defect positions): 87 s on 16 vCPUs (Intel Xeon).", "r²SCAN+U relaxation in a fixed cell, 17 runs (6 k-points, spin-polarised): from 3.1 min (95 atoms, 7 steps) to 11 min (95 atoms, 9 steps) on 16 vCPUs (AMD EPYC), summing to 1.9 h.", "r²SCAN+U single point (24 atoms, 24 k-points, spin-polarised): 51 s on 4 vCPUs (AMD EPYC).", "r²SCAN+U single point, 2 runs (spin-polarised): 31 s (24 atoms, 72 k-points) and 19 min (95 atoms, 18 k-points) on 16 vCPUs (AMD EPYC).", "r²SCAN+U relaxation in a fixed cell, with its SCF unconverged, 2 runs (95 atoms, 6 k-points, spin-polarised): 18 min and 37 min (2 steps) on 16 vCPUs (AMD EPYC).", "r²SCAN+U relaxation in a fixed cell, 2 runs (95 atoms, 6 k-points, spin-polarised): 2.7 h (11 steps) and 5.7 h (20 steps) on 32 vCPUs (AMD EPYC).", "Together these used 320 vCPU-hours.", "Its runs, timed or not, include those on the perfect crystal, but not any shared ones behind its element's energy."]}}